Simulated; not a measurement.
{"formula": "Ag3MoI2Br6", "space_group": "C2/m", "property": "magnetic ordering temperature, exchange couplings and magnons", "method": {"name": "r²SCAN linear response, with a classical Monte Carlo", "program": "The DFT code and UppASD 6.0.2"}, "notes": ["These values belong to the calculated collinear order, which may well not be the real one, and another order would have others.", "The spins are turned slightly, with all the electrons free to relax, and the energy is mapped on E = −Σ J e·e over pairs of unit vectors, so a positive J favours parallel spins.", "The response leaves out the U with which the crystal was relaxed.", "The Curie–Weiss temperature is much rougher than an ordering temperature, and can have the wrong sign where couplings compete.", "A coupling's neighbours are the number of such pairs that an atom of its first site has, on average.", "An element's sites are numbered as they come in the structure.", "The values leave out spin–orbit coupling.", "The remaining notes are on the crystal's structure and ground state.", "r²SCAN+U+rVV10 can choose the wrong magnetic order, or give one to a crystal that really has none."], "caution": "Some of these results are doubtful; see the notes after them.", "values": {"curie_temperature_K": 154, "mean_field_temperature_K": 208, "curie_weiss_temperature_K": 208, "model_keeps_the_order": true, "magnon_bandwidth_meV": 163, "spin_wave_stiffness_meV_Å2": 765, "exchange_stiffness_pJ_per_m": 1.1, "mean_spins_with_what_they_induce_μB": {"Mo": 1.23}, "chief_couplings": [{"pair": "Mo–Mo", "distance_Å": 6.2, "neighbours": 2, "J_meV": 7.9}, {"pair": "Mo–Mo", "distance_Å": 7.78, "neighbours": 2, "J_meV": -0.44}, {"pair": "Mo–Mo", "distance_Å": 8.08, "neighbours": 4, "J_meV": 8.5}, {"pair": "Mo–Mo", "distance_Å": 9.95, "neighbours": 4, "J_meV": 0.6}, {"pair": "Mo–Mo", "distance_Å": 10.04, "neighbours": 4, "J_meV": 0.8}, {"pair": "Mo–Mo", "distance_Å": 10.31, "neighbours": 4, "J_meV": 0.42}, {"pair": "Mo–Mo", "distance_Å": 15.27, "neighbours": 2, "J_meV": -1.4}]}, "structure": {"cell": {"a": 14.151, "b": 7.785, "c": 6.197, "beta": 91.81}, "sites": [["Ag", "2a", 0, 0, 0], ["Ag", "4f", 0.25, 0.25, 0.5], ["Mo", "2d", 0, 0.5, 0.5], ["I", "4i", 0.1775, 0, 0.2205], ["Br", "4i", 0.355, 0, 0.7458], ["Br", "8j", 0.0817, 0.2603, 0.737]], "relaxed_in": "r²SCAN+U+rVV10 (U = 2.7 eV on Mo)", "starting_structure": "a calculated one from the Alexandria database"}, "ground_state": {"method": "r²SCAN+U+rVV10", "program": "dft", "energy_above_hull_meV_per_atom": 54, "magnetic_order": "ferromagnetic"}, "notes_on_the_results": {"notes": ["An oxide or a halide without a gap is often a false metal, whose couplings can be far from the real crystal's.", "In this calculation it is a metal. The moments on Ag2 (0.12 μB) and I (0.22 μB) count as induced, and not as spins. Induced moments are by Hirshfeld's partitioning.", "All of one atom's couplings add up to: Mo +53.8 meV. The model fades them out between 12 and 24 Å, and each sum is of the faded ones, though the chief couplings are given whole.", "In the model this order is stable against every small turn, so no spiral, canting or other order lies lower.", "The magnons are from linear spin-wave theory without anisotropy. Their stiffness is the geometric mean of three principal values that run from 530 to 1300 meV Å². The higher magnons would be broadened by the electrons' spin flips.", "The response is on a k-mesh of 256 points, with a smearing of 0.1 eV.", "A metal's distant couplings converge slowly. In our test on 142 metals of up to 16 atoms, by the force theorem, a k-mesh 1.5 times as fine, with the couplings faded out by 36 Å, changed the mean-field temperature by a median 1%. It changed those stiffnesses and magnon speeds that we would give as values by a median 3%, and one in ten by over 14%, and it reversed the order's stability against small turns in 9 of the metals.", "The remaining notes are on the crystal's structure and ground state.", "The crystal comes out as a metal with its U, which suits insulators: a U favours moments, and an order of charges or orbitals that would open a gap can be missed."]}, "run_times": {"this_property": ["r²SCAN single point (12 atoms, 48 k-points, spin-polarised, light settings): 52 s on 4 vCPUs (Intel Xeon).", "r²SCAN single point with exchange couplings (12 atoms, 256 k-points, spin-polarised): 12 min on 8 vCPUs (Intel Xeon).", "UppASD, classical Heisenberg Monte Carlo temperature scan with the model's ground state and spin waves (1 spin and 79 couplings per cell, supercells of some thousands of spins): 1.8 min on 2 vCPUs (Intel Xeon).", "Together these used 1.8 vCPU-hours."]}}